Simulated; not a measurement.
{"series": "cyclo[CH2CH2CHCHCH]* → CpH* + H* (CpH is cyclopentadiene, C5H6), on the clean faces of conductors", "what_changes": "the face", "about": "These values are gathered from the members' own records, and the series may have further members that aren't given here. A pair of members is compared in the methods that have both. The methods disagree on it if two put it in opposite orders, each by more than any stated margin, and it's otherwise too close to tell if one is within that margin. Signs are counted likewise. A percentage is null where the mean size is within the margin. Agreement between methods doesn't show that they're right.", "quantities": [{"quantity": "the reaction's energy, in eV", "methods_and_checks": ["Plane-wave PAW DFT. rev-vdW-DF2 made the structures and vibrations, from starts that learned potentials proposed, and r²SCAN+rVV10, optB88-vdW and RPBE are single points on those structures. optB88-vdW is close kin to rev-vdW-DF2, so their agreement shows little, and RPBE has no dispersion, so it binds large fragments too weakly. A star marks what is adsorbed. Each fragment is alone in its cell on a clean face, where a film that grows is crowded and rough. Energies are electronic, with no zero-point energy unless they say so. Against 9 binding energies of H, O and small molecules on Ru, Rh and Ir, derived from measurements, the mean absolute error was 0.33 eV (29% of the mean size) in rev-vdW-DF2, 0.49 (43%) in r²SCAN+rVV10, 0.33 (29%) in optB88-vdW and 0.29 (25%) in RPBE. In rev-vdW-DF2, all of them were too strong. RPBE's error is mostly that of NH₃ and two alkanes, which it binds too weakly or not at all. In rev-vdW-DF2, 7 differences between them of over 0.2 eV (0.61 on average) were 25% off, and 100% had the right sign. So rev-vdW-DF2 missed our pass mark (0.2 eV and 25%, with differences under 50% off and 85% right in sign). Trends between faces are barely tested. No measured case had a halogen, a precursor or a large ligand, or was on Mo or a compound."], "members": [{"member": "Al₃Sc(111)", "rev-vdW-DF2": -0.22, "r²SCAN+rVV10": -0.24, "optB88-vdW": -0.18, "RPBE": 0.02}, {"member": "Al₃Ta(110)", "rev-vdW-DF2": 0.81, "r²SCAN+rVV10": 0.91, "optB88-vdW": 0.78, "RPBE": 0.86}, {"member": "Al₃Ti(110)", "rev-vdW-DF2": 0.37, "r²SCAN+rVV10": 0.41, "optB88-vdW": 0.38, "RPBE": 0.51}, {"member": "C49-TiSi₂(021)", "rev-vdW-DF2": 0.08, "r²SCAN+rVV10": -0.03, "optB88-vdW": 0.11, "RPBE": 0.17}, {"member": "C54-TiSi₂(111)", "rev-vdW-DF2": 0.25, "r²SCAN+rVV10": 0.28, "optB88-vdW": 0.21, "RPBE": 0.37}, {"member": "C54-TiSi₂(131)", "rev-vdW-DF2": 0.13, "r²SCAN+rVV10": 0.23, "optB88-vdW": 0.16, "RPBE": 0.25}, {"member": "Co(0001)", "rev-vdW-DF2": -0.37, "r²SCAN+rVV10": -0.43, "optB88-vdW": -0.28, "RPBE": -0.18}, {"member": "CoAl(110)", "rev-vdW-DF2": -0.72, "r²SCAN+rVV10": -0.93, "optB88-vdW": -0.61, "RPBE": -0.54}, {"member": "CoSi(100)", "rev-vdW-DF2": 0.4, "r²SCAN+rVV10": 0.41, "optB88-vdW": 0.47, "RPBE": 0.57}, {"member": "CoSi₂(110)", "rev-vdW-DF2": -0.05, "r²SCAN+rVV10": -0.24, "optB88-vdW": 0.02, "RPBE": 0.12}, {"member": "CoSi₂(111)", "rev-vdW-DF2": 0.14, "r²SCAN+rVV10": 0.07, "optB88-vdW": 0.17, "RPBE": 0.27}, {"member": "CsCl-type RuSi(110)", "rev-vdW-DF2": -0.01, "r²SCAN+rVV10": -0.03, "optB88-vdW": 0.08, "RPBE": 0.14}, {"member": "Cu(111)", "rev-vdW-DF2": 0.1, "r²SCAN+rVV10": -0.02, "optB88-vdW": 0.16, "RPBE": 0.22}, {"member": "D0₂₃-ZrAl₃(110)", "rev-vdW-DF2": 0.27, "r²SCAN+rVV10": 0.34, "optB88-vdW": 0.25, "RPBE": 0.32}, {"member": "HfN(100)", "rev-vdW-DF2": 0.02, "r²SCAN+rVV10": -0.29, "optB88-vdW": -0.12, "RPBE": -0.01}, {"member": "HfSi(210)", "rev-vdW-DF2": 0.02, "r²SCAN+rVV10": 0.05, "optB88-vdW": 0.05, "RPBE": 0.26}, {"member": "Ir(100)", "rev-vdW-DF2": -0.82, "r²SCAN+rVV10": -0.92, "optB88-vdW": -0.76, "RPBE": -0.69}, {"member": "Ir(111)", "rev-vdW-DF2": -0.51, "r²SCAN+rVV10": -0.65, "optB88-vdW": -0.43, "RPBE": -0.32}, {"member": "Ir(211)", "rev-vdW-DF2": -0.79, "r²SCAN+rVV10": -0.91, "optB88-vdW": -0.7, "RPBE": -0.69}, {"member": "IrAl(110)", "rev-vdW-DF2": -0.64, "r²SCAN+rVV10": -0.82, "optB88-vdW": -0.51, "RPBE": -0.48}, {"member": "IrSi(011)", "rev-vdW-DF2": 0.08, "r²SCAN+rVV10": -0.05, "optB88-vdW": 0.19, "RPBE": 0.27}, {"member": "MnP-type RhSi(011)", "rev-vdW-DF2": -0.06, "r²SCAN+rVV10": -0.06, "optB88-vdW": -0.11, "RPBE": 0.01}, {"member": "Mo(110)", "rev-vdW-DF2": -0.62, "r²SCAN+rVV10": -0.7, "optB88-vdW": -0.57, "RPBE": -0.46}, {"member": "Mo(111)", "rev-vdW-DF2": -0.29, "r²SCAN+rVV10": -0.35, "optB88-vdW": -0.32, "RPBE": -0.27}, {"member": "Mo(321)", "rev-vdW-DF2": -0.47, "r²SCAN+rVV10": -0.54, "optB88-vdW": -0.4, "RPBE": -0.29}, {"member": "Mo₃Si(110)", "rev-vdW-DF2": 0.28, "r²SCAN+rVV10": 0.28, "optB88-vdW": 0.43, "RPBE": 0.61}, {"member": "Mo₅Si₃(110)", "rev-vdW-DF2": -0.35, "r²SCAN+rVV10": -0.39, "optB88-vdW": -0.3, "RPBE": -0.17}, {"member": "NbSi₂(10-12)", "rev-vdW-DF2": 0.09, "r²SCAN+rVV10": 0.05, "optB88-vdW": 0.08, "RPBE": 0.24}, {"member": "Ni(111)", "rev-vdW-DF2": -0.3, "r²SCAN+rVV10": -0.26, "optB88-vdW": -0.23, "RPBE": -0.08}, {"member": "NiAl(100)", "rev-vdW-DF2": -0.4, "r²SCAN+rVV10": -0.35, "optB88-vdW": -0.46, "RPBE": -0.31}, {"member": "NiAl(110)", "rev-vdW-DF2": 0.01, "r²SCAN+rVV10": -0.17, "optB88-vdW": 0.17, "RPBE": 0.14}, {"member": "NiSi(010)", "rev-vdW-DF2": -0.38, "r²SCAN+rVV10": -0.48, "optB88-vdW": -0.32, "RPBE": -0.16}, {"member": "NiSi(111)", "rev-vdW-DF2": 0.32, "r²SCAN+rVV10": 0.28, "optB88-vdW": 0.38, "RPBE": 0.45}, {"member": "NiSi₂(111)", "rev-vdW-DF2": 0.18, "r²SCAN+rVV10": 0.09, "optB88-vdW": 0.17, "RPBE": 0.2}, {"member": "Ni₂Al₃(10-11)", "rev-vdW-DF2": 0.02, "r²SCAN+rVV10": -0.05, "optB88-vdW": 0.01, "RPBE": 0.05}, {"member": "Pt(111)", "rev-vdW-DF2": -0.23, "r²SCAN+rVV10": -0.38, "optB88-vdW": -0.1, "RPBE": 0.01}, {"member": "PtSi(011)", "rev-vdW-DF2": -0.36, "r²SCAN+rVV10": -0.5, "optB88-vdW": -0.43, "RPBE": -0.34}, {"member": "Rh(100)", "rev-vdW-DF2": -0.53, "r²SCAN+rVV10": -0.62, "optB88-vdW": -0.44, "RPBE": -0.33}, {"member": "Rh(111)", "rev-vdW-DF2": -0.4, "r²SCAN+rVV10": -0.45, "optB88-vdW": -0.33, "RPBE": -0.24}, {"member": "Rh(211)", "rev-vdW-DF2": -0.46, "r²SCAN+rVV10": -0.52, "optB88-vdW": -0.39, "RPBE": -0.31}, {"member": "RhAl(110)", "rev-vdW-DF2": -0.4, "r²SCAN+rVV10": -0.53, "optB88-vdW": -0.28, "RPBE": -0.22}, {"member": "Ru(0001)", "rev-vdW-DF2": -0.49, "r²SCAN+rVV10": -0.55, "optB88-vdW": -0.41, "RPBE": -0.35}, {"member": "Ru(10-11)", "rev-vdW-DF2": -0.63, "r²SCAN+rVV10": -0.75, "optB88-vdW": -0.52, "RPBE": -0.34}, {"member": "Ru(10-15)", "rev-vdW-DF2": -0.49, "r²SCAN+rVV10": -0.56, "optB88-vdW": -0.42, "RPBE": -0.36}, {"member": "RuAl(100)", "rev-vdW-DF2": 0.11, "r²SCAN+rVV10": 0.32, "optB88-vdW": 0.03, "RPBE": 0.12}, {"member": "RuAl(110)", "rev-vdW-DF2": -0.49, "r²SCAN+rVV10": -0.52, "optB88-vdW": -0.44, "RPBE": -0.35}, {"member": "ScSi(010)", "rev-vdW-DF2": 0.08, "r²SCAN+rVV10": 0.15, "optB88-vdW": 0.09, "RPBE": 0.34}, {"member": "TaSi₂(10-12)", "rev-vdW-DF2": 0.25, "r²SCAN+rVV10": 0.22, "optB88-vdW": 0.24, "RPBE": 0.4}, {"member": "TiN(100)", "rev-vdW-DF2": 0.91, "r²SCAN+rVV10": 0.97, "optB88-vdW": 0.87, "RPBE": 0.78}, {"member": "TiSi(210)", "rev-vdW-DF2": 0.14, "r²SCAN+rVV10": 0.21, "optB88-vdW": 0.23, "RPBE": 0.49}, {"member": "Ti₅Si₃(0001)", "note": "cyclo[CH2CH2CHCHCH]* has no spin in r²SCAN+rVV10, which would make the slab a stronger magnet. Its energy includes rev-vdW-DF2's change with spin less the clean slab's, of -0.02 eV. cyclo[CH2CH2CHCHCH]* had the program's warning on its electronic state: unconfirmed state. CpH* has no spin in r²SCAN+rVV10, which would make the slab a stronger magnet. Its energy includes rev-vdW-DF2's change with spin less the clean slab's, of -0.01 eV. CpH* had the program's warning on its electronic state: unconfirmed state. H* has no spin in r²SCAN+rVV10, which would make the slab a stronger magnet. Its energy includes rev-vdW-DF2's change with spin less the clean slab's, of -0.03 eV. H* had the program's warning on its electronic state: changed order, unconfirmed state.", "rev-vdW-DF2": -0.91, "r²SCAN+rVV10": -0.92, "optB88-vdW": -0.85, "RPBE": -0.74}, {"member": "W(110)", "rev-vdW-DF2": -0.63, "r²SCAN+rVV10": -0.71, "optB88-vdW": -0.6, "RPBE": -0.57}, {"member": "ZrSi₂(021)", "rev-vdW-DF2": -0.13, "r²SCAN+rVV10": -0.26, "optB88-vdW": -0.07, "RPBE": 0.08}, {"member": "hexagonal MoSi₂(10-11)", "rev-vdW-DF2": -0.03, "r²SCAN+rVV10": -0.03, "optB88-vdW": -0.05, "RPBE": -0.33}, {"member": "tetragonal MoSi₂(110)", "rev-vdW-DF2": -0.03, "r²SCAN+rVV10": 0.01, "optB88-vdW": -0.05, "RPBE": 0.06}, {"member": "tetragonal MoSi₂(112)", "note": "cyclo[CH2CH2CHCHCH]* moves an atom of the slab by 1.2 Å, so it doesn't simply lie on the face as that was cut.", "rev-vdW-DF2": -0.26, "r²SCAN+rVV10": -0.27, "optB88-vdW": -0.26, "RPBE": -0.25}, {"member": "β-Mo₂N(001)", "rev-vdW-DF2": -0.35, "r²SCAN+rVV10": -0.32, "optB88-vdW": -0.31, "RPBE": -0.29}, {"member": "γ-TiAl(110)", "rev-vdW-DF2": 0.0, "r²SCAN+rVV10": 0.0, "optB88-vdW": 0.03, "RPBE": 0.17}, {"member": "δ-Ni₂Si(100)", "rev-vdW-DF2": -0.32, "r²SCAN+rVV10": -0.39, "optB88-vdW": -0.23, "RPBE": -0.23}, {"member": "ε-TaN(10-11)", "rev-vdW-DF2": -0.82, "r²SCAN+rVV10": -0.87, "optB88-vdW": -0.77, "RPBE": -0.58}, {"member": "η₂-CuAl(001)", "rev-vdW-DF2": 0.17, "r²SCAN+rVV10": 0.11, "optB88-vdW": 0.15, "RPBE": 0.21}, {"member": "θ-CuAl₂(001)", "rev-vdW-DF2": 0.36, "r²SCAN+rVV10": 0.4, "optB88-vdW": 0.35, "RPBE": 0.38}, {"member": "θ-CuAl₂(101)", "rev-vdW-DF2": 0.39, "r²SCAN+rVV10": 0.22, "optB88-vdW": 0.42, "RPBE": 0.53}], "agreement": {"margin": 0.05, "all methods but RPBE": {"on_each_member's_sign": {"agree": 49, "disagree": 1, "too_close_to_tell": 13}, "on_each_pair's_order": {"agree": 1621, "disagree": 60, "too_close_to_tell": 272}}, "all methods": {"on_each_member's_sign": {"agree": 45, "disagree": 3, "too_close_to_tell": 15}, "on_each_pair's_order": {"agree": 1550, "disagree": 105, "too_close_to_tell": 298}}, "r²SCAN+rVV10 against rev-vdW-DF2": {"on_each_member's_sign": {"agree": 50, "disagree": 0, "too_close_to_tell": 13}, "on_each_pair's_order": {"agree": 1694, "disagree": 19, "too_close_to_tell": 240}, "mean_difference": -0.0487, "mean_absolute_difference_as_percent_of_the_mean_size": 24.1, "mean_absolute_difference_in_changes_between_members_as_percent_of_their_mean_size": 22.2}, "optB88-vdW against rev-vdW-DF2": {"on_each_member's_sign": {"agree": 53, "disagree": 0, "too_close_to_tell": 10}, "on_each_pair's_order": {"agree": 1703, "disagree": 8, "too_close_to_tell": 242}, "mean_difference": 0.0383, "mean_absolute_difference_as_percent_of_the_mean_size": 17.9, "mean_absolute_difference_in_changes_between_members_as_percent_of_their_mean_size": 15.1}, "RPBE against rev-vdW-DF2": {"on_each_member's_sign": {"agree": 50, "disagree": 1, "too_close_to_tell": 12}, "on_each_pair's_order": {"agree": 1643, "disagree": 39, "too_close_to_tell": 271}, "mean_difference": 0.129, "mean_absolute_difference_as_percent_of_the_mean_size": 43.2, "mean_absolute_difference_in_changes_between_members_as_percent_of_their_mean_size": 24.0}}}, {"quantity": "the barrier, as the rise from the reactants to the highest of them, the top and the products, in eV", "methods_and_checks": ["Plane-wave PAW DFT. rev-vdW-DF2 made the structures and vibrations, from starts that learned potentials proposed, and r²SCAN+rVV10, optB88-vdW and RPBE are single points on those structures. optB88-vdW is close kin to rev-vdW-DF2, so their agreement shows little, and RPBE has no dispersion, so it binds large fragments too weakly. A star marks what is adsorbed. Each fragment is alone in its cell on a clean face, where a film that grows is crowded and rough. Energies are electronic, with no zero-point energy unless they say so. Against 15 barriers of small molecules on Ru, Rh, Ir and NiAl, derived from measurements (three are those of functionals that match molecular beams, one of them RPBE), the mean absolute error was 0.41 eV (46% of the mean size) in rev-vdW-DF2, 0.50 (55%) in r²SCAN+rVV10, 0.35 (39%) in optB88-vdW and 0.16 (18%) in RPBE. On average rev-vdW-DF2 put the 7 from the gas 0.56 eV (77%) too low, the 5 splittings on the surface 0.29 eV (31%) too low and the 3 recombinations 0.28 eV (22%) too high. In rev-vdW-DF2, 29 differences between them of over 0.2 eV (0.87 on average) were 58% off, and 86% had the right sign. So rev-vdW-DF2 missed our pass mark (0.2 eV and 25%, with differences under 50% off and 85% right in sign). RPBE met it. Trends between faces are barely tested. No measured case had a halogen, a precursor or a large ligand, or was on Mo or a silicide."], "members": [{"member": "Al₃Sc(111)", "rev-vdW-DF2": 0.38, "r²SCAN+rVV10": 0.39, "optB88-vdW": 0.45, "RPBE": 0.64}, {"member": "Al₃Ta(110)", "rev-vdW-DF2": 1.25, "r²SCAN+rVV10": 1.33, "optB88-vdW": 1.32, "RPBE": 1.42}, {"member": "Al₃Ti(110)", "rev-vdW-DF2": 0.98, "r²SCAN+rVV10": 1.03, "optB88-vdW": 1.05, "RPBE": 1.15}, {"member": "C49-TiSi₂(021)", "rev-vdW-DF2": 1.07, "r²SCAN+rVV10": 1.09, "optB88-vdW": 1.08, "RPBE": 0.99}, {"member": "C54-TiSi₂(111)", "rev-vdW-DF2": 0.75, "r²SCAN+rVV10": 0.81, "optB88-vdW": 0.77, "RPBE": 0.78}, {"member": "C54-TiSi₂(131)", "rev-vdW-DF2": 0.45, "r²SCAN+rVV10": 0.5, "optB88-vdW": 0.51, "RPBE": 0.56}, {"member": "Co(0001)", "rev-vdW-DF2": 0.27, "r²SCAN+rVV10": 0.21, "optB88-vdW": 0.36, "RPBE": 0.41}, {"member": "CoAl(110)", "rev-vdW-DF2": 0.37, "r²SCAN+rVV10": 0.24, "optB88-vdW": 0.47, "RPBE": 0.52}, {"member": "CoSi(100)", "rev-vdW-DF2": 0.93, "r²SCAN+rVV10": 0.93, "optB88-vdW": 1.07, "RPBE": 1.14}, {"member": "CoSi₂(110)", "rev-vdW-DF2": 0.66, "r²SCAN+rVV10": 0.4, "optB88-vdW": 0.86, "RPBE": 0.82}, {"member": "CoSi₂(111)", "rev-vdW-DF2": 0.73, "r²SCAN+rVV10": 0.83, "optB88-vdW": 0.66, "RPBE": 0.66}, {"member": "CsCl-type RuSi(110)", "rev-vdW-DF2": 0.71, "r²SCAN+rVV10": 0.74, "optB88-vdW": 0.67, "RPBE": 0.63}, {"member": "Cu(111)", "rev-vdW-DF2": 0.62, "r²SCAN+rVV10": 0.61, "optB88-vdW": 0.66, "RPBE": 0.69}, {"member": "D0₂₃-ZrAl₃(110)", "rev-vdW-DF2": 1.15, "r²SCAN+rVV10": 1.21, "optB88-vdW": 1.22, "RPBE": 1.26}, {"member": "HfN(100)", "rev-vdW-DF2": 1.14, "r²SCAN+rVV10": 1.24, "optB88-vdW": 1.12, "RPBE": 1.0}, {"member": "HfSi(210)", "rev-vdW-DF2": 0.6, "r²SCAN+rVV10": 0.69, "optB88-vdW": 0.6, "RPBE": 0.67}, {"member": "Ir(100)", "rev-vdW-DF2": 0.12, "r²SCAN+rVV10": 0.1, "optB88-vdW": 0.19, "RPBE": 0.2}, {"member": "Ir(111)", "rev-vdW-DF2": 0.34, "r²SCAN+rVV10": 0.22, "optB88-vdW": 0.48, "RPBE": 0.52}, {"member": "Ir(211)", "rev-vdW-DF2": 0.13, "r²SCAN+rVV10": 0.08, "optB88-vdW": 0.24, "RPBE": 0.26}, {"member": "IrAl(110)", "rev-vdW-DF2": 0.7, "r²SCAN+rVV10": 0.74, "optB88-vdW": 0.65, "RPBE": 0.65}, {"member": "IrSi(011)", "rev-vdW-DF2": 1.11, "r²SCAN+rVV10": 1.11, "optB88-vdW": 1.23, "RPBE": 1.28}, {"member": "MnP-type RhSi(011)", "rev-vdW-DF2": 0.86, "r²SCAN+rVV10": 0.96, "optB88-vdW": 0.83, "RPBE": 0.92}, {"member": "Mo(110)", "rev-vdW-DF2": 0.14, "r²SCAN+rVV10": 0.14, "optB88-vdW": 0.2, "RPBE": 0.26}, {"member": "Mo(111)", "rev-vdW-DF2": 0.2, "r²SCAN+rVV10": 0.21, "optB88-vdW": 0.23, "RPBE": 0.24}, {"member": "Mo(321)", "rev-vdW-DF2": 0.31, "r²SCAN+rVV10": 0.35, "optB88-vdW": 0.4, "RPBE": 0.47}, {"member": "Mo₃Si(110)", "rev-vdW-DF2": 0.79, "r²SCAN+rVV10": 0.81, "optB88-vdW": 0.94, "RPBE": 1.06}, {"member": "Mo₅Si₃(110)", "rev-vdW-DF2": 0.52, "r²SCAN+rVV10": 0.5, "optB88-vdW": 0.61, "RPBE": 0.69}, {"member": "NbSi₂(10-12)", "note": "The top moves an atom of the slab by 0.81 Å, so it doesn't simply lie on the face as that was cut. ", "rev-vdW-DF2": 1.36, "r²SCAN+rVV10": 1.4, "optB88-vdW": 1.39, "RPBE": 1.51}, {"member": "Ni(111)", "rev-vdW-DF2": 0.33, "r²SCAN+rVV10": 0.39, "optB88-vdW": 0.42, "RPBE": 0.5}, {"member": "NiAl(100)", "rev-vdW-DF2": 0.86, "r²SCAN+rVV10": 0.91, "optB88-vdW": 0.84, "RPBE": 0.91}, {"member": "NiAl(110)", "rev-vdW-DF2": 0.64, "r²SCAN+rVV10": 0.68, "optB88-vdW": 0.69, "RPBE": 0.62}, {"member": "NiSi(010)", "rev-vdW-DF2": 0.35, "r²SCAN+rVV10": 0.34, "optB88-vdW": 0.48, "RPBE": 0.59}, {"member": "NiSi(111)", "rev-vdW-DF2": 1.3, "r²SCAN+rVV10": 1.33, "optB88-vdW": 1.41, "RPBE": 1.48}, {"member": "NiSi₂(111)", "rev-vdW-DF2": 1.08, "r²SCAN+rVV10": 1.09, "optB88-vdW": 1.08, "RPBE": 1.03}, {"member": "Ni₂Al₃(10-11)", "rev-vdW-DF2": 1.11, "r²SCAN+rVV10": 1.15, "optB88-vdW": 1.11, "RPBE": 1.18}, {"member": "Pt(111)", "rev-vdW-DF2": 0.69, "r²SCAN+rVV10": 0.66, "optB88-vdW": 0.81, "RPBE": 0.89}, {"member": "PtSi(011)", "rev-vdW-DF2": 0.98, "r²SCAN+rVV10": 1.06, "optB88-vdW": 0.9, "RPBE": 0.95}, {"member": "Rh(100)", "rev-vdW-DF2": 0.2, "r²SCAN+rVV10": 0.15, "optB88-vdW": 0.32, "RPBE": 0.35}, {"member": "Rh(111)", "note": "The saddle's mode hardly changes the reacting C–H distance, so it's mainly another motion, such as a turn, a slide or an approach to the slab.", "rev-vdW-DF2": 0.35, "r²SCAN+rVV10": 0.38, "optB88-vdW": 0.35, "RPBE": 0.37}, {"member": "Rh(211)", "rev-vdW-DF2": 0.2, "r²SCAN+rVV10": 0.18, "optB88-vdW": 0.3, "RPBE": 0.36}, {"member": "RhAl(110)", "rev-vdW-DF2": 0.74, "r²SCAN+rVV10": 0.79, "optB88-vdW": 0.72, "RPBE": 0.71}, {"member": "Ru(0001)", "rev-vdW-DF2": 0.32, "r²SCAN+rVV10": 0.32, "optB88-vdW": 0.39, "RPBE": 0.4}, {"member": "Ru(10-11)", "rev-vdW-DF2": 0.12, "r²SCAN+rVV10": 0.13, "optB88-vdW": 0.15, "RPBE": 0.15}, {"member": "Ru(10-15)", "rev-vdW-DF2": 0.15, "r²SCAN+rVV10": 0.14, "optB88-vdW": 0.26, "RPBE": 0.29}, {"member": "RuAl(100)", "rev-vdW-DF2": 1.14, "r²SCAN+rVV10": 1.17, "optB88-vdW": 1.23, "RPBE": 1.3}, {"member": "RuAl(110)", "rev-vdW-DF2": 0.12, "r²SCAN+rVV10": 0.09, "optB88-vdW": 0.17, "RPBE": 0.23}, {"member": "ScSi(010)", "rev-vdW-DF2": 0.77, "r²SCAN+rVV10": 0.9, "optB88-vdW": 0.83, "RPBE": 0.97}, {"member": "TaSi₂(10-12)", "rev-vdW-DF2": 1.03, "r²SCAN+rVV10": 1.16, "optB88-vdW": 1.0, "RPBE": 1.01}, {"member": "TiN(100)", "rev-vdW-DF2": 1.19, "r²SCAN+rVV10": 1.31, "optB88-vdW": 1.18, "RPBE": 1.01}, {"member": "TiSi(210)", "rev-vdW-DF2": 0.63, "r²SCAN+rVV10": 0.72, "optB88-vdW": 0.75, "RPBE": 0.95}, {"member": "Ti₅Si₃(0001)", "note": "cyclo[CH2CH2CHCHCH]* has no spin in r²SCAN+rVV10, which would make the slab a stronger magnet. Its energy includes rev-vdW-DF2's change with spin less the clean slab's, of -0.02 eV. cyclo[CH2CH2CHCHCH]* had the program's warning on its electronic state: unconfirmed state. CpH* has no spin in r²SCAN+rVV10, which would make the slab a stronger magnet. Its energy includes rev-vdW-DF2's change with spin less the clean slab's, of -0.01 eV. CpH* had the program's warning on its electronic state: unconfirmed state. H* has no spin in r²SCAN+rVV10, which would make the slab a stronger magnet. Its energy includes rev-vdW-DF2's change with spin less the clean slab's, of -0.03 eV. H* had the program's warning on its electronic state: changed order, unconfirmed state. The top has no spin in r²SCAN+rVV10, which would make the slab a stronger magnet. Its energy includes rev-vdW-DF2's change with spin less the clean slab's, of -0.02 eV. The top had the program's warning on its electronic state: unconfirmed state.", "rev-vdW-DF2": 0.8, "r²SCAN+rVV10": 0.84, "optB88-vdW": 0.81, "RPBE": 0.81}, {"member": "W(110)", "rev-vdW-DF2": 0.15, "r²SCAN+rVV10": 0.16, "optB88-vdW": 0.19, "RPBE": 0.2}, {"member": "ZrSi₂(021)", "rev-vdW-DF2": 1.1, "r²SCAN+rVV10": 1.18, "optB88-vdW": 1.17, "RPBE": 1.19}, {"member": "hexagonal MoSi₂(10-11)", "rev-vdW-DF2": 0.98, "r²SCAN+rVV10": 1.13, "optB88-vdW": 1.04, "RPBE": 0.9}, {"member": "tetragonal MoSi₂(110)", "rev-vdW-DF2": 0.44, "r²SCAN+rVV10": 0.46, "optB88-vdW": 0.48, "RPBE": 0.5}, {"member": "tetragonal MoSi₂(112)", "note": "cyclo[CH2CH2CHCHCH]* moves an atom of the slab by 1.2 Å, so it doesn't simply lie on the face as that was cut.", "rev-vdW-DF2": 0.98, "r²SCAN+rVV10": 1.04, "optB88-vdW": 0.99, "RPBE": 0.89}, {"member": "β-Mo₂N(001)", "rev-vdW-DF2": 0.38, "r²SCAN+rVV10": 0.44, "optB88-vdW": 0.39, "RPBE": 0.39}, {"member": "γ-TiAl(110)", "rev-vdW-DF2": 0.89, "r²SCAN+rVV10": 0.9, "optB88-vdW": 0.97, "RPBE": 1.08}, {"member": "δ-Ni₂Si(100)", "rev-vdW-DF2": 0.15, "r²SCAN+rVV10": 0.06, "optB88-vdW": 0.27, "RPBE": 0.24}, {"member": "ε-TaN(10-11)", "rev-vdW-DF2": 0.81, "r²SCAN+rVV10": 0.92, "optB88-vdW": 0.81, "RPBE": 0.84}, {"member": "η₂-CuAl(001)", "rev-vdW-DF2": 1.12, "r²SCAN+rVV10": 1.13, "optB88-vdW": 1.17, "RPBE": 1.2}, {"member": "θ-CuAl₂(001)", "rev-vdW-DF2": 1.09, "r²SCAN+rVV10": 1.14, "optB88-vdW": 1.11, "RPBE": 1.17}, {"member": "θ-CuAl₂(101)", "rev-vdW-DF2": 0.86, "r²SCAN+rVV10": 0.81, "optB88-vdW": 0.88, "RPBE": 0.83}], "agreement": {"margin": 0.05, "all methods but RPBE": {"on_each_member's_sign": {"agree": 63, "disagree": 0}, "on_each_pair's_order": {"agree": 1626, "disagree": 52, "too_close_to_tell": 275}}, "all methods": {"on_each_member's_sign": {"agree": 63, "disagree": 0}, "on_each_pair's_order": {"agree": 1549, "disagree": 107, "too_close_to_tell": 297}}, "r²SCAN+rVV10 against rev-vdW-DF2": {"on_each_member's_sign": {"agree": 63, "disagree": 0}, "on_each_pair's_order": {"agree": 1700, "disagree": 7, "too_close_to_tell": 246}, "mean_difference": 0.0229, "mean_absolute_difference_as_percent_of_the_mean_size": 7.9, "mean_absolute_difference_in_changes_between_members_as_percent_of_their_mean_size": 16.7}, "optB88-vdW against rev-vdW-DF2": {"on_each_member's_sign": {"agree": 63, "disagree": 0}, "on_each_pair's_order": {"agree": 1689, "disagree": 11, "too_close_to_tell": 253}, "mean_difference": 0.0514, "mean_absolute_difference_as_percent_of_the_mean_size": 9.3, "mean_absolute_difference_in_changes_between_members_as_percent_of_their_mean_size": 15.6}, "RPBE against rev-vdW-DF2": {"on_each_member's_sign": {"agree": 63, "disagree": 0}, "on_each_pair's_order": {"agree": 1619, "disagree": 55, "too_close_to_tell": 279}, "mean_difference": 0.0825, "mean_absolute_difference_as_percent_of_the_mean_size": 16.6, "mean_absolute_difference_in_changes_between_members_as_percent_of_their_mean_size": 28.0}}}]}